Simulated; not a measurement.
{"formula": "CuBF4", "space_group": "P2_1/c", "property": "lattice thermal conductivity", "of": {"temperature_K": 600}, "method": {"name": "the phonons' Boltzmann equation with three-phonon, four-phonon and isotope scattering, and wave-like tunnelling between branches, on forces from r²SCAN", "program": "The DFT code, phono3py 4.13 and FourPhonon 1.3, with our own scripts for the force constants", "known_error": "In our tests near 300 K, some in PBEsol, crystals that were too anharmonic for this method or had imaginary modes came out at 0.3 to 4 times the measured value."}, "notes": ["The crystal is taken as perfectly ordered, and any mixing of its elements on one kind of site, as in a solid solution, would usually lower the conductivity, and greatly if their masses differ widely.", "An element's sites are numbered in the order in which the structure lists them.", "Wavevectors q are in the reciprocal axes of the conventional cell.", "The remaining notes are on the crystal's structure and ground state.", "r²SCAN puts Cu's and Ag's filled d levels too high, so such a compound's gap is typically 1 to 2 eV too narrow, and can close."], "caution": "Some of these results are doubtful; see the notes after them.", "values": {"conductivity_W_per_m_K": null}, "structure": {"cell": {"a": 4.737, "b": 9.16, "c": 7.299, "beta": 115.96}, "sites": [["Cu", "4e", 0.0208, 0.0301, 0.1761], ["B", "4e", 0.3198, 0.1755, 0.6499], ["F", "4e", 0.0534, 0.1483, 0.4729], ["F", "4e", 0.3044, 0.0986, 0.8166], ["F", "4e", 0.3365, 0.1727, 0.1971], ["F", "4e", 0.4085, 0.6364, 0.8626]], "relaxed_in": "r²SCAN", "starting_structure": "a calculated one from the Alexandria database"}, "ground_state": {"method": "r²SCAN", "program": "dft", "energy_above_hull_meV_per_atom": 70, "magnetic_order": "none"}, "notes_on_the_results": {"notes": ["The conductivity isn't settled, since at 600 K the calculated widths of its phonons are on average 33.4% of their frequencies, counting none as over 100%, and we trust this perturbation theory only up to 8%. Without four-phonon scattering, whose calculated rates are unsure once they are so high, the mean width would be 8.8%. The fitted force constants give no imaginary phonon.", "The solution itself came to 0.82 W/(m K), as a mean over directions. That and the figures below may be far off, and count as no values. In our tests, crystals that were too anharmonic mostly came out at 0.4 to 0.9 times their measured conductivities, but CuI at 4 times. The force constants were fitted to the forces in 70 randomly displaced supercells, with Born charges found by perturbation theory with r²SCAN.", "By direction, the solution came to 0.89 W/(m K) along a, 0.88 along b and 0.78 along c, and its principal values are 0.69, 0.88 and 0.91. The lowest lies 15° from the normal to a and b.", "The heat capacity is 3.10 MJ/(m³ K). In displacements as large as classical thermal motion's, the cubic forces are 23% of the harmonic ones. The strongest bonds set that figure, which says little of a loosely held atom. Over all the modes, most of which carry little heat, the phonons' widths are on average 33.4% of their frequencies, and would be 8.8% without four-phonon scattering. Four-phonon collisions make 60% of the scattering of those that carry the heat.", "Half of the heat is carried by phonons below 39 cm⁻¹, and nine tenths below 949, in a spectrum that reaches 1221 and whose widest gap runs from 551 to 763. Half is carried by free paths of over 0.63 nm, in modes that hold 1.3% of the heat capacity. Half is carried by phonons that are faster than 1.5 km/s, and half by those that live longer than 0.39 ps. These medians follow whichever modes still carry the heat, so more scattering can raise them.", "By frequency, in steps of 200 cm⁻¹ from zero, the shares of the heat are 76, 10, 2, 0, 6 and 6%. By branch, counted from the lowest at each wavevector, the first 6 carry 23, 17, 17, 2, 2 and 1%, and the other 66 together 37%.", "These are the 8 modes with the largest shares of the heat on this mesh of 225 wavevectors, each with its number of equivalent wavevectors, its frequency, speed and lifetime, and their joint share: branch 3 at q = (0, 1/5, 0), ×2, 22 cm⁻¹, 2.7 km/s, 2.7 ps, 3.4%; branch 3 at q = (0, 0, 1/5), ×2, 35 cm⁻¹, 3.4 km/s, 1.2 ps, 3.1%; branch 3 at q = (1/9, 0, 0), ×2, 21 cm⁻¹, 2.4 km/s, 2.5 ps, 3.0%; branch 2 at q = (1/9, 1/5, 0), ×4, 17 cm⁻¹, 1.6 km/s, 2.2 ps, 2.0%; branch 1 at q = (1/9, 0, −1/5), ×2, 19 cm⁻¹, 1.9 km/s, 2.4 ps, 1.9%; branch 1 at q = (1/9, 0, 0), ×2, 10 cm⁻¹, 1.3 km/s, 5.3 ps, 1.9%; branch 1 at q = (0, 1/5, 0), ×2, 13 cm⁻¹, 1.8 km/s, 3.6 ps, 1.9%; branch 1 at q = (0, 0, 1/5), ×2, 14 cm⁻¹, 1.4 km/s, 4.4 ps, 1.8%. The modes nearest Γ also stand for the longer waves that the mesh misses, so their shares, and those of the lowest frequencies, depend on the mesh. The four-phonon rates are sampled at random, so the lifetime and share of a mode that is scattered mostly that way can be far off.", "It would be 28% higher without four-phonon scattering, the same with one isotope of each element, and the same by relaxation times. Tunnelling between modes gives 86% of it, or 0.71 W/(m K), which is left out of the shares of the heat above. In grains of 100 nm, whose walls scatter every phonon, it is 0.82 W/(m K), or 100% as much. That includes 0.71 W/(m K) of tunnelling, which was calculated again with the walls' scattering added to the modes' widths. Of the heat in those grains, tunnelling aside, half is carried below 40 cm⁻¹ and nine tenths below 951, and the lowest three branches carry 56%. With tunnelling, the conductivity within such a grain is 0.89 W/(m K) along a, 0.88 along b and 0.78 along c. Tunnelling isn't calculated again for the mean values without four-phonon scattering and with one isotope of each element, but is held at 0.71 W/(m K).", "By the fitted force constants, the lowest optical mode at Γ is 41 cm⁻¹, with 53% of its kinetic energy on F (28% on F4 and 13% on F1) and 45% on Cu; and the lowest mode of the waves that double the cell, at q = (0, 1/2, 0), is 29 cm⁻¹, with 53% of its kinetic energy on F (16% on F1 and 16% on F4) and 40% on Cu. Under 40 cm⁻¹ the fit can be off by tens of cm⁻¹, and can hide a weak instability. A mode can be low because its atoms are heavy, so these shares needn't show which atom is held most loosely.", "At 600 K its phonons are strongly damped. Heat then also shifts their frequencies, which is left out, and can change the value by a third or more. The widths and the four-phonon share may be too high, and the conductivity too low, since the crystal has stiff bonds, with phonons up to 1221 cm⁻¹, and where such bonds swing, as in a molecular ion, this method can overstate four-phonon scattering.", "A separate calculation of its harmonic spectrum, by frozen waves, found no imaginary mode at its own wavevectors."]}, "run_times": {"this_property": ["Drawing of randomly displaced supercells: 5 s on 4 vCPUs (AMD EPYC).", "r²SCAN single point, 74 runs: from 7 s (72 atoms, 2×2×2 k-mesh) to 74 s (120 atoms, 12 k-points) on 16 vCPUs, summing to 23 min.", "r²SCAN DFPT permittivity and Born charges with their ground state (24 atoms, 48 k-points, further k-points of its own for the field's response): 47 s on 16 vCPUs (Intel Xeon).", "phono3py and FourPhonon, phonon Boltzmann transport with three-phonon scattering and randomly sampled four-phonon processes, after a fit of force constants to given forces (24 atoms, 225 three-phonon q-points): 5.7 min on 16 vCPUs (Intel Xeon).", "Together these used 8.0 vCPU-hours."]}}